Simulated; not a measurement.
{"series": "Guests put into the same voids of amorphous Ni₅₀Zr₅₀, in which only the guest changes", "guest": "Na", "host": "amorphous Ni₅₀Zr₅₀", "what": "One extra Na atom, put in turn into each cell's roomiest void and the roomiest that lies 4.5 Å or more from that, and the lowest way that was found out of the place in which it comes to rest. That can be the site of a host atom, which it has pushed away. These are single hops, often uphill or with neighbours moving too, and not a path across the film.", "method": "Plane-wave PAW DFT in our DFT code, in neutral cells at the host's own lattice, with a Gaussian smearing of 0.1 eV and no vibrational terms. r²SCAN relaxed the atoms to about 0.025 eV/Å, and ran climbing-image elastic bands to 0.06, at the one k-point (¼, ¼, ¼) and without the program's default test that a top has only one unstable direction. Its energies are single points with a search for lower electronic states, on a shifted 2×2×2 mesh, with a smooth cutoff centred on 510 eV, and are extrapolated to no smearing. PBEsol and RPBE have the same structures, scaled to the host's volume in that functional, with no relaxation or search of their own, so a very low barrier can come out negative. They start from r²SCAN's state, or for a foreign guest from V to Ni afresh, with a moment on it.", "search": "The learned potential PET-MAD-S 1.6 let the guest fall, up to six times, to any lower state that it found within 2 Å or behind a barrier under 0.3 eV. It then pulled it in up to 16 directions until it rested in a well 2 Å or more away, and relaxed up to six of those paths. r²SCAN ran up to four of the lowest. From r²SCAN's start, another learned potential then made bands to up to 32 points around the guest, and r²SCAN ran up to three of the lowest. Where r²SCAN met a lower start, both searches proposed again from there, for up to six rounds in all. r²SCAN's lowest band from the last start that moves the guest 1.8 Å or more is given, with any that ends in a well preferred. In 1 of the voids a like guest's result pointed to a much lower path or site, so its path, or its whole structure with this guest in its place, was tried too, with more rounds from any lower start. ", "definitions": "The solution energy is the cell's with the guest, less the host's and that of an atom of the guest's element. Where the host relaxed to a lower state once the guest was taken out, that state is the reference (host_settled_by_eV). The barrier is the path's top over its start, and the top over the element is the sum of those two. Any settling of the glass along the path counts in its top and end. An element's reference is its crystal, relaxed in each functional: body-centred cubic Na. A rate is (kT/h) exp(−barrier/kT), with that prefactor assumed, for a guest that is already at the start. It ignores the hop back, and so is no rate of diffusion. Neighbours lie within 0.45 Å of the sum of the two covalent radii. Charges and volumes are Bader's, and are null where the program warned of unstable basins at or beside the guest, and for Be, whose charges proved erratic. Moments are Hirshfeld's, and in a host that is otherwise no magnet a small one on the cell alone may be an artefact. atoms_near lists those within 3.6 Å of the guest, by their x, y and z from it in Å. band is at the one k-point, and gives each image's distance of the guest from its start in Å, and its energy in eV. Of the other bands, an unfinished one was usually stopped as too high, so its top is no saddle, and one to no well ends under 0.05 eV below its top. band's_warnings are the program's own codes. estimated_change_at_a_relaxed_volume_eV comes from the pressures and the bulk modulus, and isn't included in any value.", "lab_check": "This missed its check. In 16 scored cases in glasses of metals alone, the main method's mean barrier was on average 48% from the measured activation energy of diffusion (Hahn et al., 1987; Dörner and Mehrer, 1991; Sharma et al., 1994; Faupel et al., 2003; Rigoni et al., 2024), and too low in all, where our mark was 20%. So these single hops' barriers and rates shouldn't be taken for those of long-range diffusion. Changes between guests in one glass were off by a mean of 0.18 eV, or 65% of their measured size, and 8 of the 8 over 0.3 eV had the right sign. Ag's mean barrier in CuZr was 32% over a doubtful measurement that we had set aside beforehand. No solution energy was checked.", "known_errors": "Sites differ, so in nitrides and carbides a case's mean solution energy has a standard error of about 0.24 eV (34% of its typical size), and its mean barrier one of 0.23 eV (18%). In other hosts those are 0.16 eV (26%) and 0.18 eV (16%). A missed path leaves a barrier too high, and a missed site leaves a solution energy too high and usually its barrier too low. A settling of the glass that no run exposed counts as binding, and leaves a solution energy too low. The later rounds of the search lowered the first round's top by over 0.1 eV in 161 of 791 voids. In 5% of hops the motion across the top is chiefly the host's, so the barrier of the guest's own step may differ. In 15 cases, a search twice as hard from another seed moved 90 solution energies by a mean of 0.24 eV (31% of their mean size): 22 down and 14 up by over 0.1 eV, and at worst by 2.0. It moved 88 barriers by a mean of 0.29 eV (22% of their mean size): 22 down and 24 up by over 0.1 eV, and at worst by 2.5. It moved those 15 cases' mean barriers by a mean of 0.16 eV (12% of their mean size). Going from the one k-point to the mesh moved 1309 barriers of voids and vacancies by a mean of 0.05 eV (5% of their mean size), and a 3×3×3 mesh then moved 16 voids' barriers by a mean of 0.02 eV (1% of their mean size). VASP's r²SCAN, on the same structures, differed from 23 barriers by a mean of 0.005 eV (0.5% of their mean size). The test of a top's order left 13 voids' barriers unchanged, 12 of them in metallic glasses. Three more, in trial cells of nitrides, gave no comparison, as the repeat found a lower start. No larger cell was tried.", "the_host": {"cells": "3 periodic cells with no surface, chosen from four or five for a low energy and no strong Bragg peak, though so small a cell can be partly ordered or demixed. Learned potentials quenched them from the melt (NEP89, under 1 GPa, at about 1, 20 and 30 K/ps). The learned PET-MAD-S 1.6 annealed each briefly and kept whichever of 380 or more local disturbances, swaps of unlike atoms among them, lowered it, and r²SCAN relaxed it to about zero stress. Such a glass can still settle further, and a deposited film can be more porous, less pure or crystalline.", "atoms_in_a_cell": {"Ni": 50, "Zr": 50}, "in_r²SCAN_without_spin": {"density_g_cm3": 7.52, "one_cell's_rough_bulk_modulus_GPa": 140, "states_at_the_Fermi_level_per_eV_and_atom": 0.84, "mean_Bader_charges_e": {"Ni": -1.28, "Zr": 1.28}}}, "over_the_voids": {"solution_energy_eV": {"count": 6, "mean": {"r²SCAN": 2.12, "PBEsol": 2.22, "RPBE": 2.1}, "r²SCAN's_range": [1.71, 2.75], "r²SCAN's_standard_error": 0.17, "methods'_agreement_beyond_0.05_eV": {"on_each_member's_sign": {"agree": 6, "disagree": 0}, "on_each_pair's_order": {"agree": 12, "disagree": 0, "too_close_to_tell": 3}}}, "barrier_eV": {"count": 6, "mean": {"r²SCAN": 0.98, "PBEsol": 1.0, "RPBE": 0.92}, "r²SCAN's_range": [0.55, 1.45], "r²SCAN's_standard_error": 0.14, "methods'_agreement_beyond_0.05_eV": {"on_each_member's_sign": {"agree": 6, "disagree": 0}, "on_each_pair's_order": {"agree": 13, "disagree": 0, "too_close_to_tell": 2}}}, "top_over_the_element_eV": {"count": 6, "mean": {"r²SCAN": 3.1, "PBEsol": 3.22, "RPBE": 3.03}, "r²SCAN's_range": [2.79, 3.3], "r²SCAN's_standard_error": 0.08, "methods'_agreement_beyond_0.05_eV": {"on_each_member's_sign": {"agree": 6, "disagree": 0}, "on_each_pair's_order": {"agree": 13, "disagree": 0, "too_close_to_tell": 2}}}}, "voids": [{"cell": 1, "solution_energy_eV": {"r²SCAN": 1.71, "PBEsol": 1.87, "RPBE": 1.71}, "end_over_start_eV": {"PBEsol": 0.13, "RPBE": 0.23}, "log10_of_the_hop's_rate_per_s": {"100 °C": {"r²SCAN": -3.5, "PBEsol": -3.9, "RPBE": -2.4, "spread": 1.5}, "400 °C": {"r²SCAN": 4.1, "PBEsol": 3.9, "RPBE": 4.7, "spread": 0.8}}, "in_r²SCAN": {"start's_distance_from_the_void_Å": 1.1, "at_the_start": {"neighbours": {"Ni": {"count": 6, "shortest_Å": 2.62, "mean_Å": 2.81}, "Zr": {"count": 9, "shortest_Å": 2.88, "mean_Å": 3.36}}, "charge_e": 0.72, "volume_Å³": 7.6, "moment_μB": 0.0}, "host_atoms_displaced_over_1_Å_at_the_start": {"Ni": 1, "Zr": 1}, "rise_in_the_cell's_pressure_on_insertion_GPa": 1.88, "estimated_change_at_a_relaxed_volume_eV": {"solution_energy": -0.13, "barrier": -0.07}, "at_the_top": {"neighbours": {"Ni": {"count": 6, "shortest_Å": 2.49, "mean_Å": 2.85}, "Zr": {"count": 7, "shortest_Å": 2.81, "mean_Å": 3.22}}, "charge_e": 0.72, "volume_Å³": 7.8, "moment_μB": 0.0, "atoms_near": "Ni 1.71 0.42 1.76; Zr -2.81 0.11 0.06; Ni 0.89 -2.37 -1.30; Ni 1.27 -0.31 -2.55; Ni -0.63 2.82 0.13; Ni -1.62 1.57 1.90; Ni -1.83 -0.81 2.30; Zr 2.97 -0.50 -0.57; Zr -0.85 -2.84 0.77; Zr 1.43 2.18 -1.66; Zr -1.16 -1.33 -2.93; Zr -1.73 1.57 -2.53"}, "moving_most_across_the_top": "Ni, 2.5 Å from the guest", "at_the_end": {"neighbours": {"Ni": {"count": 6, "shortest_Å": 2.51, "mean_Å": 2.87}, "Zr": {"count": 8, "shortest_Å": 2.87, "mean_Å": 3.28}}, "charge_e": 0.71, "volume_Å³": 7.8, "moment_μB": 0.0}, "jump_Å": 2.24, "neighbours_left_behind": 7, "other_atoms_that_moved_over_1_Å": ["Ni 2.8", "Ni 1.4", "Ni 1.3", "Zr 1.3", "Ni 1.2"], "band": [[0.0, 0.0], [0.1, 0.23], [0.2, 0.23], [0.4, 0.23], [0.6, 0.86], [1.1, 0.53], [2.0, 0.94], [2.5, 1.26], [2.5, 0.79], [2.3, 0.44], [2.2, 0.27]], "other_bands'_tops_eV": ["1.32", "1.43", "1.43 (unfinished)", "2.02 (unfinished)"], "moved_with_spin": false, "rise_in_the_cell's_pressure_from_start_to_top_GPa": 0.43}}, {"cell": 1, "took_the_site_of_a_host_atom": "Zr", "solution_energy_eV": {"r²SCAN": 2.45, "PBEsol": 2.6, "RPBE": 2.39}, "barrier_eV": {"r²SCAN": 0.66, "PBEsol": 0.63, "RPBE": 0.63}, "top_over_the_element_eV": {"r²SCAN": 3.11, "PBEsol": 3.24, "RPBE": 3.02}, "end_over_start_eV": {"r²SCAN": -0.25, "PBEsol": -0.39, "RPBE": -0.29}, "log10_of_the_hop's_rate_per_s": {"100 °C": {"r²SCAN": 3.9, "PBEsol": 4.4, "RPBE": 4.4, "spread": 0.5}, "400 °C": {"r²SCAN": 8.2, "PBEsol": 8.4, "RPBE": 8.4, "spread": 0.2}}, "in_r²SCAN": {"start's_distance_from_the_void_Å": 1.4, "at_the_start": {"neighbours": {"Ni": {"count": 6, "shortest_Å": 2.67, "mean_Å": 2.86}, "Zr": {"count": 8, "shortest_Å": 2.69, "mean_Å": 3.22}}, "charge_e": 0.71, "volume_Å³": 7.5, "moment_μB": 0.0, "atoms_near": "Ni 1.03 0.92 2.28; Zr -2.63 -0.40 -0.40; Ni 1.84 1.96 0.14; Ni -0.03 -1.66 -2.13; Ni 1.66 -2.31 -0.35; Zr 0.75 -1.80 2.13; Zr 2.29 0.06 -1.81; Ni -2.01 1.98 -1.01; Zr -0.50 2.86 1.22; Ni -1.46 -2.84 0.41; Zr 0.26 2.71 -1.89; Ni -2.82 1.55 1.36; Zr -1.22 0.46 3.33; Zr -1.30 0.73 -3.26"}, "host_atoms_displaced_over_1_Å_at_the_start": {"Ni": 1, "Zr": 1}, "rise_in_the_cell's_pressure_on_insertion_GPa": 2.07, "estimated_change_at_a_relaxed_volume_eV": {"solution_energy": -0.16, "barrier": -0.05}, "at_the_top": {"neighbours": {"Ni": {"count": 5, "shortest_Å": 2.49, "mean_Å": 2.87}, "Zr": {"count": 8, "shortest_Å": 2.71, "mean_Å": 3.25}}, "charge_e": 0.71, "volume_Å³": 7.8, "moment_μB": 0.0, "atoms_near": "Ni -0.10 -2.45 -0.41; Zr -2.23 -0.33 1.51; Zr 2.69 0.22 -0.38; Ni -2.14 1.97 0.24; Ni 1.22 -0.05 -2.66; Zr 0.31 2.89 -0.39; Ni 1.81 1.84 1.54; Ni 1.85 -2.12 1.07; Zr -1.36 1.70 -2.35; Zr -0.57 -1.71 -2.98"}, "moving_most_across_the_top": "the guest", "at_the_end": {"neighbours": {"Ni": {"count": 5, "shortest_Å": 2.53, "mean_Å": 2.63}, "Zr": {"count": 8, "shortest_Å": 2.9, "mean_Å": 3.26}}, "charge_e": 0.7, "volume_Å³": 7.3, "moment_μB": 0.0}, "jump_Å": 3.28, "neighbours_left_behind": 8, "other_atoms_that_moved_over_1_Å": ["Zr 2.5", "Zr 2.0", "Ni 2.0", "Ni 1.3", "Zr 1.2"], "band": [[0.0, 0.0], [0.2, 0.13], [0.5, 0.35], [1.0, 0.62], [1.6, 0.72], [2.4, 0.56], [2.8, 0.34], [3.0, 0.18], [3.1, -0.02], [3.2, -0.15], [3.3, -0.29]], "other_bands'_tops_eV": ["0.72", "1.05", "1.00 (unfinished)", "1.19 (unfinished)"], "moved_with_spin": false, "rise_in_the_cell's_pressure_from_start_to_top_GPa": 0.32}}, {"cell": 2, "took_the_site_of_a_host_atom": "Ni", "solution_energy_eV": {"r²SCAN": 1.77, "PBEsol": 1.9, "RPBE": 1.87}, "barrier_eV": {"r²SCAN": 1.45, "PBEsol": 1.46, "RPBE": 1.27}, "top_over_the_element_eV": {"r²SCAN": 3.22, "PBEsol": 3.35, "RPBE": 3.14}, "end_over_start_eV": {"r²SCAN": 1.37, "PBEsol": 1.41, "RPBE": 1.22}, "log10_of_the_hop's_rate_per_s": {"100 °C": {"r²SCAN": -6.8, "PBEsol": -6.8, "RPBE": -4.3, "spread": 2.5}, "400 °C": {"r²SCAN": 2.3, "PBEsol": 2.2, "RPBE": 3.6, "spread": 1.4}}, "in_r²SCAN": {"start's_distance_from_the_void_Å": 1.6, "at_the_start": {"neighbours": {"Ni": {"count": 4, "shortest_Å": 2.6, "mean_Å": 2.84}, "Zr": {"count": 8, "shortest_Å": 2.81, "mean_Å": 3.11}}, "charge_e": 0.7, "volume_Å³": 7.7, "moment_μB": 0.0}, "host_atoms_displaced_over_1_Å_at_the_start": {"Ni": 1}, "rise_in_the_cell's_pressure_on_insertion_GPa": 1.74, "estimated_change_at_a_relaxed_volume_eV": {"solution_energy": -0.11, "barrier": -0.05}, "at_the_top": {"neighbours": {"Ni": {"count": 4, "shortest_Å": 2.39, "mean_Å": 2.67}, "Zr": {"count": 8, "shortest_Å": 2.73, "mean_Å": 3.17}}, "charge_e": 0.68, "volume_Å³": 7.4, "moment_μB": 0.0}, "moving_most_across_the_top": "Ni, 2.4 Å from the guest", "at_the_end": {"neighbours": {"Ni": {"count": 4, "shortest_Å": 2.47, "mean_Å": 2.67}, "Zr": {"count": 8, "shortest_Å": 2.76, "mean_Å": 3.14}}, "charge_e": 0.68, "volume_Å³": 7.5, "moment_μB": 0.0}, "jump_Å": 2.32, "neighbours_left_behind": 5, "other_atoms_that_moved_over_1_Å": ["Zr 1.5", "Ni 1.4", "Ni 1.3", "Ni 1.1", "Zr 1.1", "Ni 1.0"], "band": [[0.0, 0.0], [0.2, 0.23], [0.2, 0.59], [0.3, 0.64], [0.5, 0.63], [0.8, 0.83], [1.1, 0.92], [1.4, 0.82], [1.6, 1.07], [1.9], [2.3, 1.23]], "other_bands'_tops_eV": ["1.64", "2.09 (unfinished)", "2.22 (unfinished)", "2.24 (unfinished)", "2.68 (unfinished)", "2.75 (unfinished)"], "proposed_paths_that_gave_no_band": 1, "moved_with_spin": false, "rise_in_the_cell's_pressure_from_start_to_top_GPa": 0.37}}, {"cell": 2, "solution_energy_eV": {"r²SCAN": 2.75, "PBEsol": 2.82, "RPBE": 2.69}, "barrier_eV": {"r²SCAN": 0.55, "PBEsol": 0.59, "RPBE": 0.59}, "top_over_the_element_eV": {"r²SCAN": 3.3, "PBEsol": 3.41, "RPBE": 3.29}, "end_over_start_eV": {"r²SCAN": 0.31, "PBEsol": 0.36, "RPBE": 0.36}, "log10_of_the_hop's_rate_per_s": {"100 °C": {"r²SCAN": 5.5, "PBEsol": 4.9, "RPBE": 4.9, "spread": 0.6}, "400 °C": {"r²SCAN": 9.0, "PBEsol": 8.7, "RPBE": 8.7, "spread": 0.3}}, "in_r²SCAN": {"start's_distance_from_the_void_Å": 1.7, "at_the_start": {"neighbours": {"Ni": {"count": 5, "shortest_Å": 2.53, "mean_Å": 2.96}, "Zr": {"count": 8, "shortest_Å": 2.69, "mean_Å": 3.2}}, "charge_e": 0.69, "volume_Å³": 7.7, "moment_μB": 0.0}, "host_atoms_displaced_over_1_Å_at_the_start": {"Ni": 1}, "rise_in_the_cell's_pressure_on_insertion_GPa": 1.86, "estimated_change_at_a_relaxed_volume_eV": {"solution_energy": -0.12, "barrier": 0.02}, "at_the_top": {"neighbours": {"Ni": {"count": 4, "shortest_Å": 2.43, "mean_Å": 2.77}, "Zr": {"count": 7, "shortest_Å": 2.6, "mean_Å": 3.01}}, "charge_e": 0.67, "volume_Å³": 7.2, "moment_μB": 0.0, "atoms_near": "Ni 0.25 -0.42 2.38; Zr 2.19 -1.03 -0.95; Zr -0.98 1.87 -1.65; Ni 1.63 1.61 -1.45; Zr -1.25 -2.30 0.99; Ni -2.71 -0.36 -0.74; Zr -2.38 0.78 1.50; Zr 1.10 2.68 1.02; Ni 1.56 -2.44 1.18; Zr -0.72 -1.93 -2.55"}, "moving_most_across_the_top": "the guest", "at_the_end": {"neighbours": {"Ni": {"count": 3, "shortest_Å": 2.54, "mean_Å": 2.75}, "Zr": {"count": 8, "shortest_Å": 2.72, "mean_Å": 3.14}}, "charge_e": 0.68, "volume_Å³": 7.7, "moment_μB": 0.0}, "jump_Å": 3.24, "neighbours_left_behind": 9, "other_atoms_that_moved_over_1_Å": ["Ni 1.6", "Ni 1.5"], "band": [[0.0, 0.0], [0.9, 0.18], [1.7, 0.13], [2.1, 0.22], [2.6, 0.56], [3.0, 0.35], [3.2, 0.22]], "other_bands'_tops_eV": ["0.57", "0.57", "0.77", "0.77 (unfinished)"], "proposed_paths_that_gave_no_band": 1, "moved_with_spin": false, "rise_in_the_cell's_pressure_from_start_to_top_GPa": -0.12}}, {"cell": 3, "took_the_site_of_a_host_atom": "Ni", "solution_energy_eV": {"r²SCAN": 1.97, "PBEsol": 1.88, "RPBE": 1.89}, "barrier_eV": {"r²SCAN": 0.82, "PBEsol": 0.94, "RPBE": 0.75}, "top_over_the_element_eV": {"r²SCAN": 2.79, "PBEsol": 2.82, "RPBE": 2.64}, "end_over_start_eV": {"r²SCAN": 0.39, "PBEsol": 0.39, "RPBE": 0.34}, "log10_of_the_hop's_rate_per_s": {"100 °C": {"r²SCAN": 1.8, "PBEsol": 0.2, "RPBE": 2.7, "spread": 2.5}, "400 °C": {"r²SCAN": 7.0, "PBEsol": 6.1, "RPBE": 7.5, "spread": 1.4}}, "in_r²SCAN": {"start's_distance_from_the_void_Å": 2.6, "at_the_start": {"neighbours": {"Ni": {"count": 4, "shortest_Å": 2.66, "mean_Å": 2.96}, "Zr": {"count": 8, "shortest_Å": 2.83, "mean_Å": 3.11}}, "charge_e": 0.69, "volume_Å³": 8.0, "moment_μB": 0.0, "atoms_near": "Ni -0.37 -1.43 2.21; Ni 0.52 0.62 -2.68; Zr -0.42 -1.97 -1.98; Zr -0.62 1.88 2.26; Zr 2.25 0.48 1.95; Zr -0.19 2.71 -1.33; Zr 1.67 -2.56 0.75; Zr -3.04 0.17 0.81; Ni 1.32 2.73 0.93; Ni -2.40 -2.15 -0.16; Zr 2.69 1.27 -1.29; Zr -2.31 0.44 -2.48; Ni 3.32 -1.00 -0.31"}, "host_atoms_displaced_over_1_Å_at_the_start": {"Ni": 2, "Zr": 1}, "rise_in_the_cell's_pressure_on_insertion_GPa": 1.66, "estimated_change_at_a_relaxed_volume_eV": {"solution_energy": -0.1, "barrier": -0.15}, "at_the_top": {"neighbours": {"Ni": {"count": 3, "shortest_Å": 2.63, "mean_Å": 2.84}, "Zr": {"count": 8, "shortest_Å": 2.83, "mean_Å": 3.21}}, "charge_e": 0.7, "volume_Å³": 8.3, "moment_μB": 0.0}, "moving_most_across_the_top": "Ni, 2.6 Å from the guest", "at_the_end": {"neighbours": {"Ni": {"count": 3, "shortest_Å": 2.87, "mean_Å": 3.05}, "Zr": {"count": 9, "shortest_Å": 2.86, "mean_Å": 3.22}}, "charge_e": 0.69, "volume_Å³": 8.2, "moment_μB": 0.0}, "jump_Å": 3.02, "neighbours_left_behind": 7, "other_atoms_that_moved_over_1_Å": ["Ni 2.8", "Ni 1.4", "Ni 1.3", "Zr 1.1", "Ni 1.0", "Zr 1.0"], "band": [[0.0, 0.0], [0.2, 0.22], [0.3, 0.24], [0.7, 0.43], [1.0, 0.73], [1.5, 0.67], [2.1, 0.74], [2.5, 0.84], [2.8, 0.73], [2.9, 0.54], [3.0, 0.4]], "other_bands'_tops_eV": ["2.07", "2.04 (unfinished)", "2.25 (unfinished)", "2.81 (unfinished)"], "moved_with_spin": false, "rise_in_the_cell's_pressure_from_start_to_top_GPa": 0.97}}, {"cell": 3, "took_the_site_of_a_host_atom": "Zr", "solution_energy_eV": {"r²SCAN": 2.08, "PBEsol": 2.23, "RPBE": 2.08}, "barrier_eV": {"r²SCAN": 1.18, "PBEsol": 1.16, "RPBE": 1.15}, "top_over_the_element_eV": {"r²SCAN": 3.26, "PBEsol": 3.39, "RPBE": 3.22}, "end_over_start_eV": {"r²SCAN": 0.41, "PBEsol": 0.39, "RPBE": 0.42}, "log10_of_the_hop's_rate_per_s": {"100 °C": {"r²SCAN": -3.0, "PBEsol": -2.8, "RPBE": -2.6, "spread": 0.4}, "400 °C": {"r²SCAN": 4.3, "PBEsol": 4.5, "RPBE": 4.5, "spread": 0.2}}, "in_r²SCAN": {"start's_distance_from_the_void_Å": 1.5, "at_the_start": {"neighbours": {"Ni": {"count": 6, "shortest_Å": 2.61, "mean_Å": 2.99}, "Zr": {"count": 9, "shortest_Å": 2.77, "mean_Å": 3.21}}, "charge_e": 0.7, "volume_Å³": 7.6, "moment_μB": 0.0, "atoms_near": "Ni 1.43 1.32 1.75; Ni -0.24 2.64 0.10; Zr -0.45 -1.23 -2.44; Zr 0.55 -1.32 2.54; Zr -2.61 1.29 0.49; Zr 2.91 -0.64 0.06; Ni 0.99 -2.89 0.56; Ni -1.99 -0.37 2.41; Zr -0.69 1.85 -2.48; Ni -2.78 -0.18 -1.51; Zr -1.81 -2.50 0.76; Ni 1.72 -2.27 -1.59; Zr 2.47 2.45 -0.55"}, "host_atoms_displaced_over_1_Å_at_the_start": {"Ni": 1, "Zr": 1}, "rise_in_the_cell's_pressure_on_insertion_GPa": 2.09, "estimated_change_at_a_relaxed_volume_eV": {"solution_energy": -0.16, "barrier": -0.03}, "at_the_top": {"neighbours": {"Ni": {"count": 5, "shortest_Å": 2.58, "mean_Å": 2.87}, "Zr": {"count": 7, "shortest_Å": 2.7, "mean_Å": 3.07}}, "charge_e": 0.7, "volume_Å³": 7.6, "moment_μB": 0.0}, "moving_most_across_the_top": "Ni, 2.8 Å from the guest", "at_the_end": {"neighbours": {"Ni": {"count": 6, "shortest_Å": 2.62, "mean_Å": 2.85}, "Zr": {"count": 7, "shortest_Å": 2.83, "mean_Å": 3.08}}, "charge_e": 0.7, "volume_Å³": 7.4, "moment_μB": 0.0}, "jump_Å": 3.05, "neighbours_left_behind": 8, "other_atoms_that_moved_over_1_Å": ["Ni 2.9", "Zr 2.1", "Ni 1.7", "Ni 1.0"], "band": [[0.0, 0.0], [0.0, 0.18], [0.1, 0.3], [0.2, 0.55], [0.4, 0.88], [0.9, 1.05], [1.4, 1.09], [1.9, 0.87], [2.4, 0.77], [2.8, 0.7], [3.0, 0.46]], "other_bands'_tops_eV": ["1.13", "1.16", "1.17", "1.25", "1.89 (unfinished)"], "moved_with_spin": false, "rise_in_the_cell's_pressure_from_start_to_top_GPa": 0.19}}], "run_times": ["a search for paths on the learned potential PET-MAD-S 1.6 (101 atoms): 5,133 s on 16 vCPUs (AMD EPYC).", "r²SCAN relaxations and elastic bands in our DFT code, for a guest in a void, 14 runs (101 atoms): 21 to 200 s each on one H100.", "searches for saddles and their ends with a learned potential, and not DFT, 6 runs (101 atoms): 34 to 69 s each on one shared H100.", "searches for lower electronic states, and single points in r²SCAN, PBEsol and RPBE, in our DFT code, 6 runs (101 atoms): 123 to 145 s each on one H100.", "r²SCAN relaxation of an element's crystal in our DFT code (1 atoms): 8 s on 8 vCPUs (AMD EPYC).", "PBEsol relaxation of an element's crystal in our DFT code (1 atoms): 6 s on 8 vCPUs (AMD EPYC).", "RPBE relaxation of an element's crystal in our DFT code (1 atoms): 7 s on 8 vCPUs (AMD EPYC).", "searches for lower electronic states, and single points in r²SCAN, PBEsol and RPBE, in our DFT code, 3 runs (100 atoms): 38 to 57 s each on one H200."]}